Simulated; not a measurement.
{"formula": "Ag2Al2SeS3", "space_group": "C2", "property": "Seebeck coefficient against doping and temperature", "of": {"carriers": "holes"}, "method": {"name": "Boltzmann equation at a constant relaxation time, on HSE06's bands with spin–orbit coupling, as our own script fitted them to its levels and r²SCAN's", "program": "The DFT code and BoltzTraP2 26.3.1"}, "notes": ["BoltzTraP2 interpolated the bands from 342 k-points that symmetry leaves distinct, and misses further points near the edges by about 1 meV.", "Each mass is that of one parabolic band with as many holes and the same conductivity or Seebeck coefficient.", "The values without an axis are for grains of all orientations side by side. In so low a symmetry the axes are the conductivity's principal ones, which are found anew at each doping and temperature.", "While one sign of carrier conducts, the coefficient depends on how the relaxation time changes with energy, and not on its length. The second set of values has scattering in proportion to the density of states, which in doped crystals missed measurements by more, nearly always falling short, and sometimes had the wrong sign.", "Doping only moves the Fermi level in the static crystal's bands, which is crude at 10²¹ per cm³. Phonon drag and polarons are left out, and whether the crystal can be so doped or so heated isn't calculated.", "The remaining notes are on the crystal's structure and ground state.", "r²SCAN puts Cu's and Ag's filled d levels too high, so such a compound's gap is typically 0.6 to 1.1 eV too narrow, and can close."], "caution": "Some of these results are doubtful; see the notes after them.", "structure": {"cell": {"a": 11.923, "b": 5.751, "c": 5.847, "beta": 118.53}, "sites": [["Ag", "4c", 0.1339, 0, 0.871], ["Al", "4c", 0.127, 0.5177, 0.3822], ["Se", "2a", 0, 0.2957, 0], ["S", "2b", 0, 0.7198, 0.5], ["S", "4c", 0.2508, 0.267, 0.7026]], "relaxed_in": "r²SCAN", "starting_structure": "a calculated one from the Open Quantum Materials Database"}, "values": {"net_doping_per_cm3": [1e+18, 1e+19, 1e+20, 1e+21], "seebeck_coefficient_microvolt_per_K": {"300 K": [693, 495, 305, 139], "600 K": [777, 579, 381, 186], "900 K": [808, 610, 411, 212]}, "seebeck_coefficient_with_scattering_by_density_of_states_microvolt_per_K": {"300 K": [552, 356, 175, 59], "600 K": [700, 502, 307, 137], "900 K": [769, 571, 374, 189]}, "seebeck_coefficient_by_axis_microvolt_per_K": {"best conducting": {"300 K": [693, 495, 304, 138], "600 K": [776, 578, 380, 184], "900 K": [805, 607, 409, 209]}, "second": {"300 K": [703, 506, 315, 147], "600 K": [785, 587, 389, 193], "900 K": [815, 617, 418, 219]}, "third": {"300 K": [682, 485, 295, 130], "600 K": [770, 572, 374, 180], "900 K": [802, 604, 406, 207]}}, "conductivity_over_relaxation_time_1e18_per_ohm_m_s": {"300 K": [0.017, 0.17, 1.7, 14], "600 K": [0.011, 0.11, 1.1, 10], "900 K": [0.0085, 0.085, 0.84, 7.7]}, "conductivity_over_relaxation_time_by_axis_1e18_per_ohm_m_s": {"best conducting": {"300 K": [0.02, 0.2, 1.9, 16], "600 K": [0.013, 0.13, 1.3, 11], "900 K": [0.0095, 0.095, 0.95, 8.7]}, "second": {"300 K": [0.016, 0.16, 1.6, 14], "600 K": [0.012, 0.12, 1.1, 10], "900 K": [0.009, 0.09, 0.89, 8.3]}, "third": {"300 K": [0.016, 0.16, 1.5, 11], "600 K": [0.0095, 0.095, 0.93, 8.1], "900 K": [0.0069, 0.069, 0.68, 6.2]}}, "fermi_level_below_the_valence_band_top_eV": {"300 K": [-0.13, -0.07, 0.0, 0.07], "600 K": [-0.34, -0.22, -0.1, 0.03], "900 K": [-0.57, -0.39, -0.21, -0.02]}, "conductivity_mass_in_electron_masses": {"300 K": [1.6, 1.6, 1.7, 2.0], "600 K": [2.5, 2.5, 2.5, 2.8], "900 K": [3.3, 3.3, 3.4, 3.6]}, "seebeck_mass_in_electron_masses": {"300 K": [4.7, 4.7, 4.9, 5.5], "600 K": [4.5, 4.5, 4.5, 4.3], "900 K": [3.8, 3.8, 3.8, 3.6]}, "highest_power_factor_over_relaxation_time_1e10_W_per_m_K2_s": {"300 K": 27, "600 K": 35, "900 K": 35}, "doping_at_that_power_factor_per_cm3": {"300 K": 8e+20, "600 K": 1e+21, "900 K": 1e+21}, "seebeck_coefficient_at_that_power_factor_microvolt_per_K": {"300 K": 157, "600 K": 190, "900 K": 212}, "gap_of_these_bands_eV": 2.89}, "ground_state": {"method": "r²SCAN", "program": "dft", "energy_above_hull_meV_per_atom": 3, "magnetic_order": "none"}, "notes_on_the_results": {"notes": ["The bands are r²SCAN's, corrected by a fit to HSE06's own levels at 55 k-points. Near the edges the fit misses a point that is left out of it by about 3 meV, on average.", "The bands have a gap of 2.89 eV, against a gap of 2.28 eV in r²SCAN with spin–orbit coupling.", "Within 0.3 eV of their top, the valence bands have maxima at a point near k = (0.58, 0, −0.61) (2 valleys, with one spin), at Γ (one valley, 0.02 eV lower), at a point near k = (0.69, 0, −0.31) (2 valleys, with one spin, 0.02 eV lower), at a point near k = (0.56, 0, −0.61) (2 valleys, with one spin, 0.04 eV lower) and further off at other points. Here k is in the reciprocal axes of the conventional cell. Valleys with a barrier of under 15 meV between them count as one. Where the coupling parts the spins, a valley that is named for a point may lie beside it.", "The highest power factor is sought among the dopings of 10¹⁷ to 10²¹ per cm³ that give the coefficient the carriers' own sign, and leave the Fermi level within 0.5 eV of the gap. At 900 K it is still rising at one of those limits."], "on_the_method": {"known_error": "In our only tests with gaps over 1 eV in r²SCAN, on three oxides and TiCoSb, whose gaps reach 2.2 eV, it fell short of all 14 measured coefficients, typically by a third."}}, "run_times": {"this_property": ["r²SCAN+SOC single point with band energies, 6 runs (8 atoms, 60 k-points): from 10 s (bands at 19 k-points) to 47 s (bands at 123 k-points) on 16 vCPUs (AMD EPYC), summing to 2.2 min.", "Gaussian-process model of a hybrid's correction to the bands, 3 runs: 2 s each on 4 vCPUs (AMD EPYC), summing to 6 s.", "HSE06+SOC single point with band energies, 2 runs (8 atoms, 3×3×3 k-mesh, light settings): 1.9 min (bands at 20 k-points) and 2.5 min (bands at 25 k-points) on 16 vCPUs (AMD EPYC).", "BoltzTraP2, band interpolation and Boltzmann transport (8 atoms, 14 bands, 342 irreducible k-points): 7 s on 4 vCPUs (AMD EPYC).", "BoltzTraP2, band interpolation and search for valleys (8 atoms, 14 bands, 342 irreducible k-points): 4 s on 4 vCPUs (AMD EPYC).", "Together these used 1.8 vCPU-hours."]}}